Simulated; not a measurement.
{"formula": "La7AsS5", "space_group": "Cmcm", "property": "band gap", "method": {"name": "HSE06, without phonons or spin–orbit coupling", "program": "dft", "known_error": "In our tests HSE06 closed several narrow gaps, of up to 0.3 eV, and an optical one of 0.75 eV. A zero can also be false where the real crystal has a lower symmetry."}, "notes": ["The calculation keeps the crystal's symmetry, so it could miss a gap that needs orbitals or charges to order, or atoms to pair."], "values": {"band_gap_eV": 0.0}, "structure": {"cell": {"a": 4.153, "b": 13.723, "c": 24.184}, "sites": [["La", "4c", 0, 0.4694, 0.25], ["La", "8f", 0, 0.0928, 0.6138], ["La", "8f", 0, 0.1886, 0.1824], ["La", "8f", 0, 0.3626, 0.5363], ["As", "4c", 0, 0.8119, 0.25], ["S", "4a", 0, 0, 0], ["S", "8f", 0, 0.2726, 0.0731], ["S", "8f", 0, 0.4503, 0.6427]], "relaxed_in": "r²SCAN+rVV10", "starting_structure": "a calculated one from the Alexandria database"}, "ground_state": {"method": "r²SCAN+rVV10", "program": "dft", "energy_above_hull_meV_per_atom": 49, "band_gap_eV": 0.0, "magnetic_order": "none"}, "run_times": {"this_property": ["HSE06 single point with band energies (26 atoms, 20 k-points, bands at 12 k-points): 58 s on 32 vCPUs (AMD EPYC)."]}}